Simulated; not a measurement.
{"formula": "Mn2AsPO7", "space_group": "Cm", "property": "effective masses", "method": {"name": "r²SCAN+U without spin–orbit coupling or phonons, as the bare bands' conductivity masses, averaged over each edge's carriers at 300 K", "program": "The DFT code and BoltzTraP2 26.3.1"}, "notes": ["A carrier's mass is the harmonic mean over directions.", "The distance to the next band is the least at one k-point, among the states within 0.1 eV of the edge.", "The moments are held in their order, which a real crystal may have lost at 300 K. Another order, even of nearly the same energy, can halve or double a heavy mass.", "Values are capped at 50 mₑ. A heavier mass is only rough, and the interpolation's noise can make it far too light.", "These masses can depend strongly on the U, and with the same U two codes differed by a quarter in one of our tests. Real carriers in such a crystal may hop as small polarons, which are left out.", "The remaining notes are on the crystal's structure and ground state.", "In our tests on oxides of divalent Mn or Ni, the gap in r²SCAN with a U was mostly too narrow, by up to 1.8 eV.", "r²SCAN+U can choose the wrong magnetic order, or give one to a crystal that really has none."], "caution": "Some of these results are doubtful; see the notes after them.", "values": {"electron_mass_mₑ": 0.49, "electron_masses_by_direction_mₑ": {"at 17° from a": 0.45, "at 17° from the normal to the ab plane": 0.5, "along b": 0.52}, "electron_density_of_states_mass_mₑ": 0.48, "effective_density_of_conduction_states_at_300_K_per_cm3": 8.3e+18, "distance_to_the_next_conduction_band_of_its_spin_eV": 1.18, "hole_mass_mₑ": 13, "hole_masses_by_direction_mₑ": {"at 5° from [101]": 6.7, "at 21° from c": 14, "along b": "over 50"}, "hole_density_of_states_mass_mₑ": 15, "effective_density_of_valence_states_at_300_K_per_cm3": 1.5e+21, "distance_to_the_next_valence_band_of_its_spin_eV": 0.0}, "structure": {"cell": {"a": 6.672, "b": 8.681, "c": 4.696, "beta": 102.37}, "sites": [["Mn", "4b", 0, 0.1928, 0], ["As", "2a", 0.2756, 0, 0.5939], ["P", "2a", 0.7252, 0, 0.4122], ["O", "2a", 0.131, 0, 0.2576], ["O", "2a", 0.5264, 0, 0.5435], ["O", "2a", 0.8972, 0, 0.6876], ["O", "4b", 0.2263, 0.3546, 0.2288], ["O", "4b", 0.265, 0.162, 0.7825]], "relaxed_in": "r²SCAN+U (U = 1.7 eV on Mn)", "starting_structure": "a calculated one from the Open Quantum Materials Database"}, "ground_state": {"method": "r²SCAN+U", "program": "dft", "energy_above_hull_meV_per_atom": 5, "magnetic_order": "antiferromagnetic"}, "notes_on_the_results": {"notes": ["Holes: 6.66 mₑ at 5° from [101], 14.5 at 21° from c and 51 along b, with a harmonic mean of 12.6. Their density-of-states mass, with all bands and valleys, is 15.2 mₑ. At the edge's own wavevector, the next band of its spin lies 0.06 eV lower. Among the states within 0.1 eV of the edge, that vertical distance falls to zero.", "The magnetic cell is twice as large as the crystal's primitive cell. That folds the bands, so the next band can be the same one, brought from another wavevector."], "on_the_method": {"known_error": "We have no test on magnets or on bands as narrow as its holes', whose masses depend strongly on the functional and the U, and whose real carriers often hop as small polarons."}}, "run_times": {"this_property": ["r²SCAN+U single point with band energies, 6 runs (22 atoms, 144 k-points, spin-polarised): from 19 s (bands at 1 k-point) to 1.9 min (bands at 320 k-points) on 16 vCPUs (AMD EPYC), summing to 6.8 min.", "BoltzTraP2, band interpolation and Boltzmann transport (22 atoms, 8 bands, 414 irreducible k-points): 6 s on 4 vCPUs (AMD EPYC).", "Together these used 1.8 vCPU-hours."]}}